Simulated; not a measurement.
{"formula": "Sr2AuSi", "space_group": "P2_1/m", "property": "plasma frequency and Fermi velocity", "method": {"name": "r²SCAN", "program": "The DFT code and BoltzTraP2 26.3.1", "known_error": "In our tests on 28 metals, its plasma frequencies missed the measured ones by 13% in the median and were mostly too high, most of all in the magnets Fe and FeSn, at 1.7 and 2.6 times the measured."}, "notes": ["BoltzTraP2 interpolated the bands from 649 irreducible k-points. The sums over the Fermi surface are at 300 K, without spin–orbit coupling. The plasma frequency is Drude's, unscreened. All electrons are taken to have one mean free path λ, which isn't calculated. Correlations that make electrons heavier are left out."], "structure": {"cell": {"a": 6.047, "b": 4.542, "c": 8.867, "beta": 106.66}, "sites": [["Sr", "2e", 0.2121, 0.25, 0.4226], ["Sr", "2e", 0.7169, 0.25, 0.9332], ["Au", "2e", 0.1766, 0.25, 0.7753], ["Si", "2e", 0.6617, 0.25, 0.2822]], "relaxed_in": "r²SCAN", "starting_structure": "a calculated one from the Alexandria database"}, "values": {"plasma_frequency_eV": 2.63, "rms_fermi_velocity_1e5_m_per_s": 3.8, "resistivity_times_mean_free_path_1e-16_ohm_m2": 28.3, "lowest_plasma_frequency_eV": 1.8, "highest_plasma_frequency_eV": 3.5, "resistivity_times_mean_free_path_along_best_axis_1e-16_ohm_m2": 17.1, "resistivity_times_mean_free_path_along_worst_axis_1e-16_ohm_m2": 53.3}, "ground_state": {"method": "r²SCAN", "program": "dft", "energy_above_hull_meV_per_atom": 65, "magnetic_order": "none"}, "notes_on_the_results": {"notes": ["The plasma frequency is 3.50 eV along b, 2.31 at 6° from the normal to the bc plane and 1.80 at 6° from c, with a root mean square of 2.63. On their own k-mesh, these sums have 0.54 states per eV and atom at the Fermi level.", "The resistivity times λ is 17.1 × 10⁻¹⁶ Ω m² along b, 34.5 at 3° from a and 53.3 at 3° from the normal to the ab plane, with a harmonic mean of 28.3."]}, "run_times": {"this_property": ["r²SCAN single point with band energies, 5 runs (8 atoms, 210 k-points): from 11 s (bands at 248 k-points) to 16 s (bands at 649 k-points) on 16 vCPUs (AMD EPYC), summing to 66 s.", "BoltzTraP2, band interpolation and Boltzmann transport, 3 runs (8 atoms, 6 bands): from 3 s (95 irreducible k-points) to 3 s (649 irreducible k-points) on 4 vCPUs (AMD EPYC), summing to 9 s.", "Together these used 18 vCPU-minutes."]}}